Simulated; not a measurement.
{"formula": "CaIr2Al3", "space_group": "Cmcm", "property": "orbital make-up of the electronic states", "method": {"name": "r²SCAN, with Löwdin's projections of the states", "program": "our DFT code", "known_error": "In our tests on 61 crystals, our DFT code and VASP agreed within 0.05 eV on a centre and 1 point on a share nine times in ten, but another choice of orbitals often changes a share by 10 to 60% of itself, and typically moves a centre by 0.1 eV, or by 0.3 for an early metal's d and 0.7 for a metal's p."}, "notes": ["Our DFT code projects the states on free atoms' orbitals, made orthogonal by Löwdin's method, and our own script averages over energy, so counts and shares are approximate.", "A shell's centre is the mean energy of the middle 80% of its filled states, over all its element's atoms, and its marks are the means around their 10% and 90% points. Its count includes its share of the bonds, so a formally empty shell has one too.", "Energies are from the Fermi level, and states are counted down to −12 eV, or −17 for Al 3p. A shell may have gaps between its marks, so its centre is a mean and needn't be a level. Weight in a distant band can pull a mark far out, and the centre too.", "Densities of states are of both spins, and are converged to about 5%, except beside narrow peaks and in dips. Those at the Fermi level are averaged over about 0.1 eV, so beside a steep edge they take in its tail.", "The rest of the states lies in shells that aren't named, such as most elements' outer s, or in no orbital, as between the atoms. Most metals' empty p shells aren't projected on, so their neighbours' counts and shares take in part of that weight.", "The empty d shell of Ca is projected on for the shares, and not for the counts.", "The d shell of Ca is wide enough to take in part of the neighbours' states, so its weight at the Fermi level can be too high.", "These states are calculated without spin–orbit coupling, which would split Ir 5d."], "values": {"filled_shells": {"Ir 5d": {"electrons_per_atom": 8.3, "centre_eV": -3.09, "lower_mark_eV": -5.3, "upper_mark_eV": -1.2}, "Al 3p": {"electrons_per_atom": 2.3, "centre_eV": -3.57, "lower_mark_eV": -7.2, "upper_mark_eV": -0.7}}, "states_at_the_fermi_level_per_eV_per_atom": 0.4, "mean_states_per_eV_per_atom_in_ranges_from_the_fermi_level": {"−1.5 to 0 eV": 0.54, "−0.3 to 0 eV": 0.4, "0 to 0.3 eV": 0.38, "0 to 1.5 eV": 0.33}, "shares_at_the_fermi_level_percent": {"Al 3p": 37, "Ir 5d": 31, "Ca 3d": 17, "the rest": 15}, "states_at_the_fermi_level_per_eV_per_atom_of_its_element": {"Ca 3d": 0.42, "Ir 5d": 0.38, "Al 3p": 0.3}}, "structure": {"cell": {"a": 9.761, "b": 7.963, "c": 5.595}, "sites": [["Ca", "4c", 0, 0.1444, 0.25], ["Ir", "8e", 0.2897, 0, 0], ["Al", "4c", 0, 0.5396, 0.25], ["Al", "8g", 0.1925, 0.7731, 0.25]], "relaxed_in": "r²SCAN", "starting_structure": "a calculated one from the Alexandria database"}, "ground_state": {"method": "r²SCAN", "program": "our DFT code", "energy_above_hull_meV_per_atom": 50, "magnetic_order": "none"}, "notes_on_the_results": {"notes": ["Within 1.5 eV of the Fermi level the density of states, per eV and atom and averaged over about 0.1 eV, is highest (0.89) at −1.20 eV. Within 1.5 eV of the Fermi level it is lowest (0.26) at +1.15 eV."]}, "run_times": {"this_property": ["Our DFT code, r²SCAN single point with density of states, 2 runs (12 atoms, 252 k-points, 1,452-point k-mesh for the density of states): 23 s each on 16 vCPUs (AMD EPYC).", "Of these, the runs added for the analysis of the shells (methods run: r²SCAN) used 6.1 vCPU-minutes.", "Of these, the runs added for the analysis of the Fermi level (methods run: r²SCAN) used 6.1 vCPU-minutes.", "A calculation may also rest on runs that weren't added for it."]}}